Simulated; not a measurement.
{"formula": "Pt3Cu", "space_group": "Cmmm", "property": "relaxed structure and formation energy", "method": {"name": "r²SCAN", "program": "our DFT code", "known_error": "On alloys and other crystals with few anions or none in our tests, it missed measured formation enthalpies by 0.05 eV per atom and volumes by 1.5% on average. Its competing phases and elements may have used one too. Put on one zero, their energies agreed within 0.13 meV per atom in nine of ten, but about one magnetic run in fifty ended in another state."}, "notes": ["A learned potential took the relaxation's first steps, and DFT finished it. No distortion of lower symmetry was looked for, except any that an order of spins or orbitals brings, so the crystal may be unstable against one.", "The values with spin–orbit coupling rest on a further run, with no atom moved. All the others leave it out. In our tests on six compounds, our DFT code and VASP differed by 0.01 eV per atom on average in the coupling's effect on the formation energy.", "The hull is built from a list of measured and predicted phases of these elements, in the same method. Most of those were relaxed by a learned potential and then loosely by DFT, which in a few left the potential's cell as it was.", "In our tests the cohesive energies of 22 transition metals missed by 0.4 eV per atom on average, and a compound carries its elements' errors in proportion.", "The states at the Fermi level are averaged over about 0.1 eV.", "A label such as Pt1 counts that element's sites, in the structure's order.", "The formation energy is relative to fcc Pt and fcc Cu."], "structure": {"cell": {"a": 5.44, "b": 7.757, "c": 2.743}, "sites": [["Pt", "2a", 0, 0, 0], ["Pt", "4f", 0.25, 0.25, 0.5], ["Cu", "2b", 0.5, 0, 0]], "relaxed_in": "r²SCAN", "before_relaxation": {"source": "a calculated one, made by putting other elements into a structure from the Materials Project or the Crystallography Open Database and relaxing it with the learned potential PET-OMat", "space_group": "Cmmm", "cell": {"a": 5.505, "b": 7.729, "c": 2.771}, "sites": [["Pt", "2a", 0, 0, 0], ["Pt", "4f", 0.25, 0.25, 0.5], ["Cu", "2b", 0.5, 0, 0]]}}, "values": {"formation_energy_eV_per_atom": -0.141, "energy_above_hull_meV_per_atom": 0, "cohesive_energy_eV_per_atom": 5.38, "band_gap_eV": 0.0, "states_at_fermi_level_per_eV_per_atom": 0.73, "unenhanced_sommerfeld_coefficient_mJ_per_K2_per_mol_of_atoms": 1.71, "density_g_per_cm3": 18.62, "volume_Å3_per_atom": 14.47, "magnetic_order": "none", "formation_energy_with_spin_orbit_eV_per_atom": -0.131, "band_gap_with_spin_orbit_eV": 0.0, "states_at_fermi_level_with_spin_orbit_per_eV_per_atom": 0.73, "dimensions_of_bonding": 3, "is_polar": false, "nearest_neighbours_Å": {"Pt–Cu": 2.72, "Pt–Pt": 2.72}, "neighbours": {"Pt1": "2 Cu at 2.72 Å and 10 Pt at 2.74 Å [cuboctahedron]", "Pt2": "8 Pt (2 at 2.72 and 6 at 2.74 Å) and 4 Cu at 2.74 Å [cuboctahedron]", "Cu": "10 Pt (2 at 2.72 and 8 at 2.74 Å) and 2 Cu at 2.74 Å [cuboctahedron]"}, "lowest_mixture_of_other_formulas": [{"formula": "Pt5Cu", "space_group": "Cmmm", "share_of_atoms": 0.6, "formation_energy_eV_per_atom": -0.096, "structure_is_from": "Alexandria"}, {"formula": "Pt5Cu3", "space_group": "R-3m", "share_of_atoms": 0.4, "formation_energy_eV_per_atom": -0.161, "structure_is_from": "Alexandria"}], "energy_above_that_mixture_meV_per_atom": -19}, "notes_on_the_results": {"notes": ["Another structure of this formula, one built by analogy with a form of Pd₃Cu, in space group I4/mmm, lies 45 meV per atom above the crystal.", "The relaxed crystal is itself among the listed phases, one from Alexandria.", "No lower state came from starting with parallel or opposed spins."]}, "run_times": {"relaxation_and_ground_state": ["The learned potential PET-MAD, first guess at the structure, which DFT may not use (4 atoms): 10 s on 4 vCPUs (Intel Xeon).", "Our DFT code, r²SCAN single point, 7 runs (4 atoms): from 5 s (600 k-points, light settings) to 14 s (600 k-points, spin-polarised, light settings) on 4 vCPUs (Intel Xeon), summing to 56 s.", "Our DFT code, r²SCAN single point, 2 runs (8 atoms, 300 k-points, spin-polarised, light settings): 8 to 13 s each on 16 vCPUs (Intel Xeon).", "Our DFT code, r²SCAN single point (8 atoms, 300 k-points, spin-polarised, light settings): 3 s on one H100 GPU.", "Our DFT code, r²SCAN relaxation, 2 runs (4 atoms): 12 s (704 k-points, 6 steps) and 25 s (3,456 k-points, 5 steps) on 4 vCPUs (Intel Xeon).", "Our DFT code, r²SCAN single point with band energies (4 atoms, 686 k-points, bands at 553 k-points): 14 s on 16 vCPUs (AMD EPYC).", "Our DFT code, r²SCAN single point with density of states (4 atoms, 2,662 k-points): 12 s on 4 vCPUs (AMD EPYC 9R45).", "Our DFT code, r²SCAN+SOC single point with density of states (4 atoms, 2,662 k-points): 75 s on 4 vCPUs (Intel Xeon 6975P-C).", "Together these used 22 vCPU-minutes and 3 s of an H100."]}}